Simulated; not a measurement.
{"formula": "Ca4Si2O7F2", "space_group": "P2_1/c", "property": "point defect", "of": {"defect": "Ca vacancy", "site": ["Ca", "4e", 0.3298, 0.1351, 0.9239]}, "method": {"name": "HSE06 supercell at one k-point, with the atoms held where r²SCAN left them after a search in PBEsol, and corrected for its size", "program": "VASP 6.6.1, with our DFT code for the band gap and the permittivities, and pydefect 0.10.1 for the correction", "known_error": "This sort of defect wasn't checked systematically, but donors' levels deeper than 0.1 eV were 0.3 eV from measured ones on average, and anion vacancies' 0.5 eV; it binds localised holes less deeply than our study in r²SCAN, by up to 2 eV in the widest gaps."}, "notes": ["At a charge of 0 or above, the vacancy's holes can bond the anions around it in many ways. So further starting structures brought those anions together, or moved one towards the empty site. The most promising new structures, if any, were also relaxed in r²SCAN, and count where it finds them clearly lower. A still lower one isn't ruled out.", "Only the nearest neighbours are listed, so longer bonds may be left out.", "The remaining notes are on the crystal's structure and ground state.", "The gap in r²SCAN is typically 20 to 30% too narrow, by our tests."], "caution": "Some of these results are doubtful; see the notes after them.", "values": {"host_band_gap_eV": 6.45, "stable_charges": null, "transition_levels": [{"charges": "+2/0", "above_valence_band_eV": null, "below_conduction_band_eV": null}, {"charges": "0/-1", "above_valence_band_eV": 0.97, "below_conduction_band_eV": 5.48}, {"charges": "-1/-2", "above_valence_band_eV": 1.39, "below_conduction_band_eV": 5.06}]}, "structure": {"cell": {"a": 7.524, "b": 10.527, "c": 10.88, "beta": 109.5}, "sites": [["Ca", "4e", 0.0296, 0.0847, 0.3159], ["Ca", "4e", 0.1639, 0.6326, 0.586], ["Ca", "4e", 0.3298, 0.1351, 0.9239], ["Ca", "4e", 0.4703, 0.5964, 0.2007], ["Si", "4e", 0.227, 0.194, 0.6326], ["Si", "4e", 0.3477, 0.6918, 0.8778], ["O", "4e", 0.0887, 0.2358, 0.4904], ["O", "4e", 0.2184, 0.0467, 0.67], ["O", "4e", 0.2291, 0.2187, 0.2559], ["O", "4e", 0.2209, 0.7195, 0.2599], ["O", "4e", 0.3024, 0.5447, 0.8374], ["O", "4e", 0.3612, 0.7324, 0.0242], ["O", "4e", 0.4363, 0.2292, 0.6209], ["F", "4e", 0.0748, -0.0005, 0.8968], ["F", "4e", 0.4274, 0.505, 0.6003]], "relaxed_in": "r²SCAN", "starting_structure": "a measured one from the Crystallography Open Database"}, "ground_state": {"method": "r²SCAN", "program": "our DFT code", "energy_above_hull_meV_per_atom": 0, "magnetic_order": "none"}, "notes_on_the_results": {"notes": ["Charges from +2 to −2 were calculated, in a supercell of 120 atoms whose images lie 11.0 Å apart. There, at one mean-value k-point, away from Γ, VASP relaxed 50 defect structures with PBEsol, and then, with r²SCAN, the best at each charge that the defect held. A relaxation stops, often at its first step in the second functional, once it is predicted to gain under 4 meV more in the first or 8 meV in the second, and that gain is counted. One that runs out of steps may have up to 50 meV left. The size correction (after Kumagai and Oba) uses a static permittivity of 7.8 to 9.0 by axis. Of three sites it is on the one that is lowest at a charge of −2, by 0.75 and 1.51 eV in PBEsol. Its other charges were started only there, and on another site its levels may differ. Of the four sites that Ca has, only three were calculated.", "VASP then ran HSE06 on four of the defect's structures and on the perfect cell, with the atoms held. Those are the states that were stable in r²SCAN or might become so, and the hybrid hasn't tested any other charge. The valence-band top is the perfect cell's highest level, moved by r²SCAN's step from its k-point to the true top, and the gap of 6.5 eV is HSE06's by our DFT code.", "As the Fermi level rises through the gap, the defect's charge seems to go from +2 to 0, then −1, then −2. (+2/0) isn't settled: at a charge of +1, its electron might trap itself in so polar a crystal, and no distortion that would trap it was calculated. Whatever that state's energy, the charges +2 and 0 cross 0.08 eV above the valence-band top and 6.37 eV below the conduction-band bottom. The charge of 0 may not be stable at all, since the state at a charge of +1 may lie lower. (0/−1) lies 0.97 eV above the valence-band top and 5.48 eV below the conduction-band bottom. (−1/−2) lies 1.39 eV above the valence-band top and 5.06 eV below the conduction-band bottom.", "Counting from the valence-band top, the study from r²SCAN's energies, in the same gap, has (0/−1) not settled; (−1/−2) at 2.40 eV. That study's energy at a charge of −1 isn't plain r²SCAN's, whose self-interaction tends to spread a carrier. The trapped hole's energy is taken from its orbital, as calculated in the same structure without that carrier.", "At a charge of −2, its 5 nearest O (at first 2.31 to 2.77 Å away) move by up to 0.5 Å outwards, and its 3 nearest F (at first 2.33 to 2.37 Å away) move about 0.3 Å outwards. At a charge of −1, with one unpaired electron and 75% of the atoms' spin on one O, its 5 nearest O (at first 2.31 to 2.77 Å away) move by up to 0.4 Å outwards, and its 3 nearest F (at first 2.33 to 2.37 Å away) move about 0.25 Å outwards. At a charge of 0, one O atom nearby moves 2.3 Å, and then has 1 Si at 1.56 Å and 1 Ca at 2.29 Å, while one other O atom moves 2.0 Å away from the site, and two O have formed a bond of 1.51 Å. At a charge of +2, one O atom nearby moves 2.3 Å, and then has 2 O at 1.42 to 1.53 Å.", "At a charge of +2, HSE06 leaves a force of 1.2 eV/Å, net of any in the perfect cell, on an atom, so that state might gain up to some tenths of an eV by relaxing. With self-interaction taken out, the study in r²SCAN traps a hole 2.40 eV from the valence-band top, at a charge of −1. Methods can differ by half an eV or more on such a carrier, even on one structure.", "HSE06 often makes so wide a gap too narrow, by a few tenths of an eV or, in the widest, by over 2 eV, so levels may lie further from one edge or both than is given, and one just inside the true gap may be missed."]}, "run_times": {"this_property": ["Our DFT code, r²SCAN single point (60 atoms, 20 k-points): 13 s on 16 vCPUs (AMD EPYC).", "Our DFT code, HSE06 single point with band energies (60 atoms, 6 k-points, bands at 1 k-point): 3.2 min on 32 vCPUs (AMD EPYC).", "Our DFT code, r²SCAN single point with band energies (60 atoms, 24 k-points, bands at 4 k-points): 23 s on 16 vCPUs (AMD EPYC).", "Our DFT code, r²SCAN DFPT Γ-point phonons, permittivity and Born charges with their ground state (60 atoms, 20 k-points, further k-points of its own for the field's response): 6.3 min on 16 vCPUs (AMD EPYC).", "pydefect, finite-size charge corrections, 44 runs: 2 to 6 s each on 4 vCPUs, summing to 2.2 min.", "Its runs, timed or not, include those on the perfect crystal, and the semilocal search for the defect's structures."]}}